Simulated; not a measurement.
{"formula": "NiRuZnGe", "space_group": "F-43m", "property": "relaxed structure and formation energy", "method": {"name": "r²SCAN", "program": "dft", "known_error": "On alloys and other crystals with few anions or none in our tests, it missed measured formation enthalpies by 0.05 eV per atom and volumes by 1.5% on average. Its competing phases and elements may have used any of our builds. Put on one zero, their energies agreed within 0.13 meV per atom in nine of ten, but about one magnetic run in fifty ended in another state."}, "notes": ["A learned potential took the relaxation's first steps, and DFT finished it. No distortion of lower symmetry was looked for, except any that an order of spins or orbitals brings, so the crystal may be unstable against one.", "The hull is built from a list of measured and predicted phases of these elements, in the same method. Most of those were relaxed by a learned potential and then loosely by DFT, which in a few left the potential's cell as it was.", "In our tests the cohesive energies of 22 transition metals missed by 0.4 eV per atom on average, and a compound carries its elements' errors in proportion.", "The states at the Fermi level are averaged over about 0.1 eV.", "Our list of phases has no other structure of this formula, so none was compared."], "values": {"formation_energy_eV_per_atom": -0.174, "energy_above_hull_meV_per_atom": 89, "cohesive_energy_eV_per_atom": 4.25, "band_gap_eV": 0.0, "states_at_fermi_level_per_eV_per_atom": 0.45, "unenhanced_sommerfeld_coefficient_mJ_per_K2_per_mol_of_atoms": 1.07, "density_g_per_cm3": 9.78, "volume_Å3_per_atom": 12.65, "magnetic_order": "none", "dimensions_of_bonding": 3, "is_polar": false, "nearest_neighbours_Å": {"Ni–Ge": 2.54, "Ni–Zn": 2.54, "Ru–Zn": 2.54}, "neighbours": {"Ni": "4 Zn at 2.54 Å, 4 Ge at 2.54 Å and 6 Ru at 2.94 Å", "Ru": "4 Zn at 2.54 Å, 4 Ge at 2.54 Å and 6 Ni at 2.94 Å", "Zn": "4 Ru at 2.54 Å, 4 Ni at 2.54 Å and 6 Ge at 2.94 Å", "Ge": "4 Ni at 2.54 Å, 4 Ru at 2.54 Å and 6 Zn at 2.94 Å"}, "lowest_mixture_of_other_formulas": [{"formula": "NiZn", "space_group": "P4/mmm", "share_of_atoms": 0.5, "formation_energy_eV_per_atom": -0.254, "structure_is_from": "the Materials Project"}, {"formula": "Ru2Ge3", "space_group": "Pbcn", "share_of_atoms": 0.417, "formation_energy_eV_per_atom": -0.326, "structure_is_from": "the Materials Project"}, {"formula": "Ru", "share_of_atoms": 0.083}], "energy_above_that_mixture_meV_per_atom": 89}, "structure": {"cell": {"a": 5.871}, "sites": [["Ni", "4a", 0, 0, 0], ["Ru", "4b", 0.5, 0.5, 0.5], ["Zn", "4c", 0.25, 0.25, 0.25], ["Ge", "4d", 0.75, 0.75, 0.75]], "relaxed_in": "r²SCAN", "before_relaxation": {"source": "a calculated one from the Open Quantum Materials Database", "space_group": "F-43m", "cell": {"a": 5.941}, "sites": [["Ni", "4a", 0, 0, 0], ["Ru", "4b", 0.5, 0.5, 0.5], ["Zn", "4c", 0.25, 0.25, 0.25], ["Ge", "4d", 0.75, 0.75, 0.75]]}}, "notes_on_the_results": {"notes": ["The formation energy is relative to ferromagnetic fcc Ni, hcp Ru, hcp Zn and diamond Ge.", "No lower state came from starting with parallel or opposed spins."]}, "run_times": {"relaxation_and_ground_state": ["The learned potential PET-OMat, first guess at the structure, which DFT may not use (4 atoms): 6 s on 4 vCPUs (Intel Xeon).", "r²SCAN single point, 8 runs: from 4 s (4 atoms, 864 k-points, light settings) to 38 s (8 atoms, 432 k-points, spin-polarised, light settings) on 4 vCPUs (Intel Xeon), summing to 1.7 min.", "r²SCAN relaxation, 2 runs (4 atoms): 13 s (9×9×9 k-mesh, 5 steps) and 27 s (16×16×16 k-mesh, 4 steps) on 4 vCPUs (Intel Xeon).", "r²SCAN single point with band energies (4 atoms, 1,024 k-points, bands at 145 k-points): 10 s on 4 vCPUs (Intel Xeon).", "Together these used 10 vCPU-minutes."]}}